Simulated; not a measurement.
{"formula": "SrCaZnF6", "space_group": "P-31c", "property": "effective masses", "method": {"name": "r²SCAN without spin–orbit coupling or phonons, as the bare bands' conductivity masses, averaged over each edge's carriers at 300 K", "program": "The DFT code and BoltzTraP2 26.3.1", "known_error": "We have no test on bands as narrow as its holes', whose masses depend strongly on the functional, and whose real carriers often hop as small polarons, while in our tests the electrons' masses of 12 semiconductors were 8% off HSE06's."}, "notes": ["A carrier's mass is the harmonic mean over directions.", "The distance to the next band is the least at one k-point, among the states within 0.1 eV of the edge.", "The remaining notes are on the crystal's structure and ground state.", "The gap of a halide in r²SCAN is typically 25 to 35% too narrow, by our tests."], "caution": "Some of these results are doubtful; see the notes after them.", "structure": {"cell": {"a": 5.608, "c": 10.222}, "sites": [["Sr", "2b", 0, 0, 0], ["Ca", "2c", "1/3", "2/3", 0.25], ["Zn", "2d", "2/3", "1/3", 0.25], ["F", "12i", 0.028, 0.3667, 0.6395]], "relaxed_in": "r²SCAN", "starting_structure": "a calculated one from the Alexandria database"}, "values": {"electron_mass_mₑ": 0.57, "electron_density_of_states_mass_mₑ": 0.56, "effective_density_of_conduction_states_at_300_K_per_cm3": 1.1e+19, "conduction_bottom_at": "Γ", "distance_to_the_next_conduction_band_eV": 1.3, "hole_mass_mₑ": 16, "hole_masses_by_direction_mₑ": {"in the ab plane": 20, "along c": 12}, "hole_density_of_states_mass_mₑ": 25, "effective_density_of_valence_states_at_300_K_per_cm3": 3.2e+21, "valence_top_at": "Γ", "distance_to_the_next_valence_band_eV": 0.0}, "ground_state": {"method": "r²SCAN", "program": "dft", "energy_above_hull_meV_per_atom": 72, "magnetic_order": "none"}, "notes_on_the_results": {"notes": ["Two bands meet at the valence top.", "A check of the slopes at some points suggests that the interpolation makes the holes about 8% too heavy."]}, "run_times": {"this_property": ["r²SCAN single point with band energies (18 atoms, 48 k-points, bands at 35 k-points): 17 s on 4 vCPUs (AMD EPYC).", "r²SCAN single point with band energies, 4 runs (18 atoms, 48 k-points): from 11 s (bands at 163 k-points) to 39 s (bands at 320 k-points) on 16 vCPUs (AMD EPYC), summing to 79 s.", "BoltzTraP2, band interpolation and Boltzmann transport (18 atoms, 5 bands, 244 irreducible k-points): 5 s on 4 vCPUs (AMD EPYC).", "Together these used 23 vCPU-minutes."]}}